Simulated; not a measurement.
{"material": "amorphous Ni₅₉Ti₄₁", "family": "amorphous metals", "design": {"base": "Ni", "second": "Ti", "second_percent": 41, "third": null, "third_percent": 0, "fourth": null, "fourth_percent": 0}, "nominal_atomic_percent": {"Ni": 59.0, "Ti": 41.0}, "method": "One cell of this glass, which learned potentials quenched from the melt and DFT then relaxed. One cell's values scatter about the glass's. So fast a quench leaves more disorder than a real glass has, and the composition may really crystallise or unmix. VASP then calculated the cells in r²SCAN at one k-point, without spin. A cell counts as relaxed if no force is over 0.15 eV/Å. For the moduli, our DFT code relaxed the atoms of this cell further, to a tolerance of 0.01 eV/Å, in r²SCAN at one k-point, at VASP's volume and with spin treated as in VASP. No atom moved by more than 0.10 Å. Our DFT code then relaxed the atoms again under each of six strains, at ±1%. A cell gives no moduli if an atom then moves by over 0.15 Å. One k-point is coarse for a metal, so a finer mesh could move the moduli either way. The moduli are Voigt's averages, an upper bound. Neighbours are counted within the mean of their solid-angle shells, and their means are over the atoms. The mean bond length averages each kind of bond's median. The formation energy is from the elements' crystals and molecules, whose runs had their own cutoff and k-meshes, with no correction.", "check_against_measurements": {"summary": "Against measurements on amorphous metals, this method's mean error, and its root-mean-square error in a change, were: density 3% high and 9% (31 cases); Young's modulus 9% low and 17% (58 cases, and 2 with no value). Over amorphous materials of all sorts, they were 1% high and 2% for 50 bond lengths, and 1% high and 13% for 53 coordination numbers. No formation energy or thermal conductivity was compared. Magnetisations were compared almost only for alloys rich in Fe, Co and Ni. The spins start parallel, so a dilute alloy can keep a moment here and really be no ferromagnet, as Co₄₅Y₅₅ did, with 0.12 T. Moduli for which DFT relaxed the atoms under strain, as here, weren't compared with measurements. In those that were, a learned potential proposed how the atoms shift, which relaxes them less fully, and so gives stiffer values. So this record's method is probably further below measured moduli, on average, than that comparison shows.", "properties": {"density": {"bar": "missed, with an error in a change of 9%, against a bar of 5.5% and 80% for predicting no change", "least_change_taken_as_resolved": "10%"}, "Young's modulus": {"bar": "unchecked", "least_change_taken_as_resolved": "22%"}}}, "atoms_in_the_cell": {"Ni": 59, "Ti": 41}, "density_g_per_cm3": 6.989, "youngs_modulus_gpa": 104.885, "mean_coordination": 12.2, "mean_bond_length_angstrom": 2.632, "formation_energy_ev_per_atom": -0.331, "bulk_modulus_gpa": 174.018, "shear_modulus_gpa": 37.471, "failures": [], "structure_from_the_learned_potential": {"cubic_cell_side_angstrom": 10.906, "positions_angstrom": {"Ni": [[3.194, 8.555, 6.504], [8.7, 7.907, 4.513], [1.44, 5.702, 8.076], [6.706, 7.751, 0.661], [5.425, 10.525, 3.582], [4.462, 3.161, 10.535], [7.996, 10.481, 4.32], [4.295, 8.516, 2.018], [3.595, 10.725, 5.123], [2.905, 1.97, 8.935], [6.612, 2.562, 6.093], [0.949, 3.732, 9.539], [2.716, 3.706, 4.885], [10.636, 7.005, 6.132], [0.786, 0.671, 2.719], [8.805, 7.144, 2.229], [9.576, 7.708, 8.41], [3.718, 4.169, 8.191], [6.12, 1.38, 10.72], [2.236, 2.547, 2.76], [7.131, 7.741, 9.103], [9.517, 3.796, 10.42], [3.209, 6.375, 1.359], [10.744, 2.384, 6.349], [0.385, 4.598, 5.379], [5.355, 5.391, 0.213], [1.231, 9.21, 2.438], [1.401, 10.71, 9.437], [10.317, 0.389, 4.7], [2.472, 7.439, 3.411], [6.142, 3.404, 1.569], [10.762, 2.459, 1.075], [6.94, 3.658, 10.189], [5.599, 10.226, 1.109], [10.199, 5.096, 1.857], [8.252, 10.132, 0.893], [2.457, 9.234, 0.372], [0.279, 0.038, 7.009], [3.988, 1.987, 6.496], [0.06, 7.326, 3.748], [2.118, 7.257, 9.93], [8.17, 1.933, 4.25], [8.884, 3.663, 5.709], [8.554, 3.267, 2.068], [5.214, 6.749, 6.188], [9.297, 0.89, 2.394], [4.423, 1.604, 1.563], [3.293, 9.118, 8.911], [6.733, 6.466, 4.38], [7.448, 1.052, 8.5], [1.418, 4.382, 1.032], [3.664, 6.715, 8.121], [6.621, 8.8, 5.393], [8.383, 5.651, 9.193], [7.097, 4.956, 6.564], [0.278, 8.641, 10.224], [4.121, 5.636, 4.027], [5.043, 0.137, 8.309], [7.621, 9.716, 7.483]], "Ti": [[9.876, 9.468, 2.963], [1.537, 5.153, 3.31], [5.471, 2.544, 8.4], [3.112, 10.755, 2.546], [7.918, 5.31, 0.814], [5.857, 5.638, 8.676], [0.794, 7.182, 1.343], [0.017, 10.772, 0.559], [2.11, 2.112, 0.343], [8.561, 1.562, 10.859], [2.678, 0.036, 7.374], [5.581, 6.399, 2.349], [8.785, 1.04, 6.498], [3.896, 4.084, 1.982], [7.838, 7.121, 6.765], [4.756, 4.388, 6.045], [9.237, 5.543, 4.205], [3.86, 0.098, 10.42], [1.05, 8.345, 7.859], [1.411, 9.29, 4.935], [4.541, 7.754, 10.501], [9.014, 8.026, 10.906], [9.668, 9.277, 6.144], [6.017, 0.242, 5.969], [4.436, 8.323, 4.443], [6.719, 9.981, 9.921], [2.339, 6.343, 5.82], [6.807, 3.996, 3.904], [1.73, 1.373, 4.933], [9.562, 10.22, 8.987], [10.47, 2.858, 3.592], [5.354, 8.624, 7.643], [8.216, 3.335, 8.21], [6.89, 1.128, 2.339], [10.085, 5.087, 7.447], [10.772, 5.885, 10.109], [6.991, 8.81, 2.82], [10.827, 1.737, 8.927], [1.78, 3.354, 7.145], [4.546, 2.08, 4.092], [2.929, 5.098, 10.182]]}}, "structure_relaxed_by_dft": {"cubic_cell_side_angstrom": 10.883, "positions_angstrom": {"Ni": [[3.222, 8.536, 6.5], [8.717, 7.889, 4.549], [1.45, 5.672, 8.024], [6.715, 7.837, 0.71], [5.375, 10.515, 3.544], [4.445, 3.087, 10.475], [7.943, 10.559, 4.377], [4.285, 8.572, 1.982], [3.605, 10.694, 5.11], [2.859, 1.928, 8.886], [6.549, 2.558, 6.021], [0.955, 3.699, 9.464], [2.686, 3.656, 4.855], [10.63, 7.008, 6.103], [0.774, 0.635, 2.71], [8.618, 7.103, 2.301], [9.572, 7.681, 8.394], [3.592, 4.126, 8.202], [6.114, 1.361, 10.701], [2.257, 2.485, 2.718], [7.152, 7.722, 9.135], [9.522, 3.778, 10.469], [3.259, 6.364, 1.355], [10.661, 2.395, 6.212], [0.394, 4.642, 5.353], [5.347, 5.35, 0.248], [1.282, 9.179, 2.496], [1.413, 10.682, 9.398], [10.282, 0.367, 4.695], [2.503, 7.377, 3.385], [6.145, 3.378, 1.579], [10.742, 2.378, 1.071], [6.915, 3.63, 10.206], [5.612, 10.217, 1.107], [10.185, 5.241, 1.84], [8.261, 10.115, 0.875], [2.424, 9.226, 0.355], [0.299, 0.062, 6.989], [3.962, 1.987, 6.462], [0.045, 7.192, 3.639], [2.142, 7.253, 9.876], [8.252, 2.03, 4.266], [8.811, 3.729, 5.781], [8.607, 3.306, 2.07], [5.199, 6.744, 6.122], [9.263, 0.87, 2.428], [4.415, 1.603, 1.571], [3.327, 9.107, 8.892], [6.739, 6.426, 4.38], [7.439, 1.063, 8.494], [1.366, 4.359, 1.017], [3.654, 6.67, 8.068], [6.601, 8.769, 5.373], [8.378, 5.62, 9.192], [7.015, 4.942, 6.639], [0.294, 8.613, 10.17], [4.138, 5.574, 3.989], [5.089, 0.119, 8.322], [7.528, 9.734, 7.451]], "Ti": [[9.879, 9.427, 2.97], [1.557, 5.125, 3.269], [5.463, 2.571, 8.331], [3.066, 10.777, 2.535], [7.911, 5.312, 0.821], [5.82, 5.637, 8.712], [0.883, 7.212, 1.303], [10.867, 10.711, 0.539], [2.099, 2.128, 0.294], [8.542, 1.517, 10.83], [2.709, 0.004, 7.342], [5.607, 6.46, 2.354], [8.754, 1.061, 6.53], [3.902, 4.068, 1.971], [7.815, 7.097, 6.793], [4.687, 4.422, 6.08], [9.217, 5.509, 4.222], [3.883, 0.094, 10.407], [1.064, 8.302, 7.815], [1.387, 9.244, 4.951], [4.558, 7.76, 10.485], [9.038, 7.987, 0.062], [9.614, 9.267, 6.167], [5.976, 0.255, 5.93], [4.402, 8.322, 4.408], [6.719, 9.94, 9.893], [2.286, 6.351, 5.749], [6.777, 3.993, 3.843], [1.736, 1.323, 4.926], [9.514, 10.163, 8.968], [10.562, 2.86, 3.544], [5.357, 8.53, 7.649], [8.184, 3.347, 8.251], [6.884, 1.155, 2.414], [10.063, 5.092, 7.414], [10.776, 5.858, 10.073], [7.013, 8.887, 2.85], [10.732, 1.702, 8.899], [1.707, 3.283, 7.083], [4.509, 2.103, 4.082], [2.932, 5.106, 10.186]]}}, "run_times": ["tight r²SCAN relaxation in our DFT code, 6 runs (100 atoms): 27 to 82 s each on 16 vCPUs (AMD EPYC, Intel Xeon).", "r²SCAN relaxations in our DFT code at a strain of each sign, 22 runs (100 atoms): 58 to 152 s each on 16 vCPUs (AMD EPYC, Intel Xeon)."]}